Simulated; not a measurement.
{"what": "the Zn 2p XPS line, atom by atom", "series": ["the Zn 2p line in this stack, by the atom's bonds and depth, with typical atoms of the commonest and the most unlike bondings"], "stack": "amorphous SiO₂ on amorphous InGaZnO₄ (model 2)", "model": "The clean cell has 245 atoms and is 11.0 × 11.0 Å in the plane. It repeats 14 Å of amorphous InGaZnO₄ and 13 Å of amorphous SiO₂, with no vacuum. The periodic stack has 14 Å of amorphous InGaZnO₄ and 13 Å of amorphous SiO₂, with two abrupt interfaces and no hydrogen. Both glasses were melted and quenched together, with walls to keep their cations from mixing, on the learned potential NEP89, and then annealed on the learned potential PET-MAD, while a restraint kept the layers from polarising along the normal. This one was chosen from 8 that r²SCAN relaxed, by their energies, gaps, built-in fields and odd coordinations. r²SCAN aged it by keeping whichever of 280 local disturbances lowered it, and relaxed its atoms and its period at a fixed area. It is one model of many possible local structures.", "method": "XPS binding energies by ΔSCF in VASP 6.6.1, with plane waves to 420 eV and PAW potentials, in the screened hybrid HSE06, the meta-GGA r²SCAN and the GGA PBEsol, each self-consistent. A binding energy is the total energy with one core electron taken from one atom, less the ground state's, with the atoms held. The valence electrons relax about the hole. The hole is spherical and has no spin, and the other core electrons are frozen, so there are no multiplets, spin–orbit splittings, satellites or widths. The structures were relaxed beforehand in our DFT code's HSE06. The runs have the one k-point (¼, ¼, ¼). The electron leaves the cell, and the hole's periodic images are removed by this study's own solution of Komsa and Pasquarello's model, with the layers' calculated optical permittivities. That leaves a lone hole at its nearest interface, with the thick layer on each side going on for ever, and with any layer of under 8.5 Å between them as it is. No layer has free carriers. The PAW files are Ga_d, In_d, O, Si_GW and Zn. VASP's warning from BRMIX comes once, as a charged cell's run starts from neutral atoms' densities, and is harmless there. Where mixing didn't settle, a run went on by direct minimisation, and any error from FEXCP is that first try's.", "known_errors": "Against measurements, this study's HSE06 values (r²SCAN's at metals) were off on average by 0.32 eV (28.4%) in 55 shifts of atoms at interfaces or defects (with the right sign in 50 of the 51 of 0.3 eV or more), 0.33 eV (12.1%) in 16 shifts between layers (with the right sign in 16 of the 16 of 0.3 eV or more) and 0.42 eV (42% of a typical shift of 1 eV) in 38 lines counted from another element's or from a metal's Fermi level. Our marks are 25% with nine right signs in ten for each of the first two groups, and 0.5 eV for the third. By those, the first misses. Without GeO₂'s values, whose miss led us to change Ge's PAW file, the first group was 0.29 eV (26.6%) off, and the first misses. 49 more measured values have no calculated one. A measured peak's assignment to a bonding is itself often inferred, and some were measured on another shell, as Ga's and Ge's 3d. As a test of the frozen core, HSE06's shifts between gas molecules were set against all-electron ΔSCF in PySCF: Zn 2p was, on average over 2 shifts, 0.07 eV (5%) too small. In r²SCAN, a cell of twice the area moved six shifts in three clean stacks by up to 0.04 eV (4% of a shift of 1 eV), and a 4 × 4 mesh of k-points by up to 0.01. A shift between two layers includes this model's interface dipole. Its error can only be judged from the band offsets, which have the functional's own error too. In our DFT code's HSE06 its barrier for holes from amorphous InGaZnO₄ into amorphous SiO₂, as a mean over its interfaces, is 0.48 eV (30%) under one laboratory's measurement.", "conventions": "A shift is positive where the binding energy is higher, and counts from a layer's mean line in the clean stack: Zn 2p from that of the amorphous InGaZnO₄. A mean line is that of the layer's regular inner atoms, with their mean initial state and the mean screening of up to three of them. A shift's initial-state part is that of the core's Kohn–Sham level in the ground state, and its final-state part is the rest, which comes from how the hole is screened. Each binding energy is calculated as a difference from the same line in a gas, and put on an absolute scale by the measured Zn 2p₃/₂ at 1029.1 eV in Zn (as given in J. Chem. Phys., 68, 696, 1978). A shift uses no measured value. The valence edge of amorphous InGaZnO₄ is its bulk's, at the layer's middle in the clean stack, in each functional's own bands, and a crystal's includes spin–orbit coupling. Its distance from this cell's last filled level is our DFT code's, with r²SCAN's for PBEsol. A measurement from the Fermi level is higher by that level's height over the edge. An IAO charge is an atom's charge in our DFT code's intrinsic atomic orbitals, in HSE06, without the hole. Atoms keep their numbers in the clean stack. A depth counts from the plane that divides two layers, which an interface's own atoms can lie on either side of. Interface 1 is amorphous InGaZnO₄ under amorphous SiO₂. Interface 2 is amorphous InGaZnO₄ over amorphous SiO₂.", "mean_lines": [{"line": "Zn 2p", "layer": "amorphous InGaZnO₄", "inner_atoms": 10, "of_which_a_hole_counts_in_the_mean": 3, "shift_eV": "the zero", "Zn 2p₃/₂ binding energy from the valence edge of amorphous InGaZnO₄, eV": {"HSE06": 1018.98, "r²SCAN": 1019.67, "PBEsol": 1019.78}, "standard_deviation_of_their_initial_state_shifts_in_PBEsol_eV": 0.25, "slope_of_the_layer's_initial_state_shifts_along_z_in_PBEsol_eV_per_nm": -0.07, "part of the line that is screening by the other layers, in the continuum model, eV": 0.05}], "atoms_with_a_hole": [{"atom": "Zn57", "place": "6.7 Å into the amorphous InGaZnO₄ from interface 1", "bonds_angstrom": {"O214": 2.031, "O85": 2.047, "O238": 2.062, "O96": 2.081, "O88": 2.213}, "iao_charge": 1.52, "Zn 2p shift, eV": {"HSE06": 0.07, "r²SCAN": 0.07, "PBEsol": 0.05}, "parts_of_PBEsol's_shift_eV": {"initial_state": -0.02, "final_state": 0.07}}, {"atom": "Zn55", "place": "6.5 Å into the amorphous InGaZnO₄ from interface 1", "bonds_angstrom": {"O215": 1.86, "O230": 1.969, "O133": 2.017, "O179": 2.051}, "iao_charge": 1.53, "Zn 2p shift, eV": {"HSE06": 0.03, "r²SCAN": 0.03, "PBEsol": 0.03}, "parts_of_PBEsol's_shift_eV": {"initial_state": 0.15, "final_state": -0.12}}, {"atom": "Zn59", "place": "5.4 Å into the amorphous InGaZnO₄ from interface 1", "bonds_angstrom": {"O71": 1.944, "O119": 1.976, "O86": 2.105, "O109": 2.187}, "iao_charge": 1.53, "Zn 2p shift, eV": {"HSE06": 0.7, "r²SCAN": 0.67, "PBEsol": 0.59}, "parts_of_PBEsol's_shift_eV": {"initial_state": 0.53, "final_state": 0.06}}, {"atom": "Zn48", "place": "5.1 Å into the amorphous InGaZnO₄ from interface 1", "bonds_angstrom": {"O89": 1.955, "O111": 1.992, "O126": 2.015, "O107": 2.157, "O105": 2.207}, "iao_charge": 1.54, "Zn 2p shift, eV": {"HSE06": -0.19, "r²SCAN": -0.18, "PBEsol": -0.19}, "parts_of_PBEsol's_shift_eV": {"initial_state": -0.23, "final_state": 0.04}}, {"atom": "Zn58", "place": "0.8 Å into the amorphous InGaZnO₄ from interface 1", "bonds_angstrom": {"O76": 1.871, "O183": 1.953, "O180": 2.1, "O113": 2.268}, "iao_charge": 1.52, "Zn 2p shift, eV": {"HSE06": 0.45, "r²SCAN": 0.44, "PBEsol": 0.41}, "parts_of_PBEsol's_shift_eV": {"initial_state": 0.3, "final_state": 0.11}}, {"atom": "Zn47", "place": "0.9 Å into the amorphous InGaZnO₄ from interface 2", "bonds_angstrom": {"O121": 1.858, "O137": 1.873, "O94": 1.909}, "bond_angles_degrees": [108, 114, 137], "iao_charge": 1.52, "Zn 2p shift, eV": {"HSE06": 1.33, "r²SCAN": 1.26, "PBEsol": 1.22}, "parts_of_PBEsol's_shift_eV": {"initial_state": 1.04, "final_state": 0.18}}, {"atom": "Zn50", "place": "1.2 Å into the amorphous InGaZnO₄ from interface 2", "bonds_angstrom": {"O74": 1.906, "O92": 1.962, "O103": 2.038, "O81": 2.095, "O135": 2.204}, "iao_charge": 1.54, "Zn 2p shift, eV": {"HSE06": -0.22, "r²SCAN": -0.21, "PBEsol": -0.19}, "parts_of_PBEsol's_shift_eV": {"initial_state": -0.32, "final_state": 0.13}}], "agreement_of_the_functionals_on_those_shifts": {"margin": 0.1, "all methods": {"on_each_atom's_sign": {"agree": 5, "disagree": 0, "too_close_to_tell": 2}, "on_each_pair's_order": {"agree": 19, "disagree": 0, "too_close_to_tell": 2}}, "r²SCAN against HSE06": {"on_each_atom's_sign": {"agree": 5, "disagree": 0, "too_close_to_tell": 2}, "on_each_pair's_order": {"agree": 19, "disagree": 0, "too_close_to_tell": 2}, "mean_difference": -0.0129, "mean_absolute_difference_as_percent_of_the_mean_size": 4.3, "mean_absolute_difference_in_changes_between_atoms_as_percent_of_their_mean_size": 4.8}, "PBEsol against HSE06": {"on_each_atom's_sign": {"agree": 5, "disagree": 0, "too_close_to_tell": 2}, "on_each_pair's_order": {"agree": 19, "disagree": 0, "too_close_to_tell": 2}, "mean_difference": -0.0357, "mean_absolute_difference_as_percent_of_the_mean_size": 10.4, "mean_absolute_difference_in_changes_between_atoms_as_percent_of_their_mean_size": 9.9}}, "PBEsol's initial-state shifts of all the Zn atoms, with no hole": [{"layer": "amorphous InGaZnO₄", "bonded_to": "three O", "atoms": 1, "mean_eV": 1.04}, {"layer": "amorphous InGaZnO₄", "bonded_to": "four O", "atoms": 12, "mean_eV": 0.25, "range_eV": [-0.07, 0.53]}, {"layer": "amorphous InGaZnO₄", "bonded_to": "five O", "atoms": 7, "mean_eV": -0.18, "range_eV": [-0.47, 0.07]}], "median minutes for one hole on 32 CPUs, with each functional starting from the last one's orbitals": {"PBEsol": 5.0, "r²SCAN": 6.2, "HSE06": 59.2}, "run_times": ["single points of the ground state in VASP, in PBEsol, then r²SCAN, then HSE06 (245 atoms): 4,567 s on 32 vCPUs (AMD EPYC).", "single points with a core hole in VASP, in PBEsol, then r²SCAN, then HSE06, 7 runs (245 atoms): 3,591 to 5,436 s each on 32 vCPUs (AMD EPYC)."]}